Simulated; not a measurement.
{"formula": "BaTb2PdO5", "space_group": "P4/mbm", "property": "effective masses", "method": {"name": "r²SCAN without spin–orbit coupling or phonons, as the bare bands' conductivity masses, averaged over each edge's carriers at 300 K", "program": "Our DFT code and BoltzTraP2 26.3.1"}, "notes": ["A carrier's mass is the harmonic mean over directions.", "The distance to the next band is the least at one k-point, among the states within 0.1 eV of the edge.", "Real 4f levels, which are left out, can lie within the gap, and then take the place of a band edge.", "Coordinates of k are in the reciprocal axes of the conventional cell.", "The remaining notes are on the crystal's structure and ground state.", "Tb is calculated as trivalent, with its 4f electrons held in the core, so their moment and levels are left out. Its PAW file is pslibrary's, regenerated with an added f projector that was set by agreement with VASP.", "The gap in r²SCAN is usually too narrow, but the 4f levels that are left out, above all Pr's and Tb's, can really lie inside a wide gap, and make the real one narrower still."], "caution": "Some of these results are doubtful; see the notes after them.", "values": {"electron_mass_mₑ": 3.4, "electron_masses_by_direction_mₑ": {"in the ab plane": 5.3, "along c": 1.9}, "electron_density_of_states_mass_mₑ": 8.8, "effective_density_of_conduction_states_at_300_K_per_cm3": 6.5e+20, "conduction_bottom_at": "near k = (0.32, 0.24, 0.5)", "distance_to_the_next_conduction_band_eV": 0.0, "hole_mass_mₑ": 3.2, "hole_masses_by_direction_mₑ": {"in the ab plane": 3.6, "along c": 2.6}, "hole_density_of_states_mass_mₑ": 6.5, "effective_density_of_valence_states_at_300_K_per_cm3": 4.2e+20, "valence_top_at": "Z", "distance_to_the_next_valence_band_eV": 0.0}, "structure": {"cell": {"a": 6.547, "c": 5.864}, "sites": [["Ba", "2a", 0, 0, 0], ["Tb", "4h", 0.1729, 0.6729, 0.5], ["Pd", "2d", 0, 0.5, 0], ["O", "2b", 0, 0, 0.5], ["O", "8k", 0.3592, 0.8592, 0.2577]], "relaxed_in": "r²SCAN", "starting_structure": "a measured one from the Crystallography Open Database"}, "ground_state": {"method": "r²SCAN", "program": "our DFT code", "energy_above_hull_meV_per_atom": 0, "magnetic_order_without_4f_moments": "none"}, "notes_on_the_results": {"on_the_method": {"known_error": "We have no test on bands as narrow as its electrons' and holes', whose masses depend strongly on the functional, and whose real carriers often hop as small polarons."}}, "run_times": {"this_property": ["Our DFT code, r²SCAN single point with band energies, 3 runs (18 atoms, 36 k-points): from 8 s (bands at 9 k-points) to 13 s (bands at 30 k-points) on 4 vCPUs (AMD EPYC), summing to 30 s.", "Our DFT code, r²SCAN single point with band energies, 4 runs (18 atoms, 36 k-points): from 13 s (bands at 252 k-points) to 20 s (bands at 320 k-points) on 16 vCPUs (AMD EPYC), summing to 63 s.", "BoltzTraP2, band interpolation and Boltzmann transport (18 atoms, 8 bands, 426 irreducible k-points): 12 s on 4 vCPUs (AMD EPYC).", "Together these used 20 vCPU-minutes."]}}